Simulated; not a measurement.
{"formula": "Sr3Rh2Sn4", "space_group": "C2/m", "property": "plasma frequency and Fermi velocity", "method": {"name": "r²SCAN", "program": "The DFT code and BoltzTraP2 26.3.1", "known_error": "In our tests on 28 metals, its plasma frequencies missed the measured ones by 13% in the median and were mostly too high, most of all in the magnets Fe and FeSn, at 1.7 and 2.6 times the measured."}, "notes": ["BoltzTraP2 interpolated the bands from 642 irreducible k-points. The sums over the Fermi surface are at 300 K, without spin–orbit coupling. The plasma frequency is Drude's, unscreened. All electrons are taken to have one mean free path λ, which isn't calculated. Correlations that make electrons heavier are left out."], "structure": {"cell": {"a": 11.924, "b": 4.73, "c": 8.979, "beta": 103.84}, "sites": [["Sr", "2a", 0, 0, 0], ["Sr", "4i", 0.3892, 0, 0.3081], ["Rh", "4i", 0.3011, 0, 0.6245], ["Sn", "4i", 0.1118, 0, 0.4033], ["Sn", "4i", 0.2834, 0, 0.9122]], "relaxed_in": "r²SCAN", "starting_structure": "a calculated one from the Alexandria database"}, "values": {"plasma_frequency_eV": 2.8, "rms_fermi_velocity_1e5_m_per_s": 3.79, "resistivity_times_mean_free_path_1e-16_ohm_m2": 26.0, "lowest_plasma_frequency_eV": 2.1, "highest_plasma_frequency_eV": 3.34, "resistivity_times_mean_free_path_along_best_axis_1e-16_ohm_m2": 21.1, "resistivity_times_mean_free_path_along_worst_axis_1e-16_ohm_m2": 41.1}, "ground_state": {"method": "r²SCAN", "program": "dft", "energy_above_hull_meV_per_atom": 39, "magnetic_order": "none"}, "notes_on_the_results": {"notes": ["The plasma frequency is 3.34 eV at 2° from [10−1], 2.83 along b and 2.10 at 18° from [101], with a root mean square of 2.80. On their own k-mesh, these sums have 0.57 states per eV and atom at the Fermi level.", "The resistivity times λ is 21.1 × 10⁻¹⁶ Ω m² at 2° from [10−1], 23.0 along b and 41.1 at 19° from [101], with a harmonic mean of 26.0."]}, "run_times": {"this_property": ["r²SCAN single point with band energies, 5 runs (9 atoms, 200 k-points): from 9 s (bands at 88 k-points) to 28 s (bands at 320 k-points) on 16 vCPUs (AMD EPYC), summing to 1.7 min.", "BoltzTraP2, band interpolation and Boltzmann transport, 3 runs (9 atoms): from 4 s (5 bands, 88 irreducible k-points) to 6 s (6 bands, 642 irreducible k-points) on 4 vCPUs (Intel Xeon), summing to 15 s.", "Together these used 28 vCPU-minutes."]}}